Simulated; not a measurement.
{"material": "Ca(111) on Ta-ended Ta₂B(001) (CuAl₂ structure)", "family": "metal films on borides", "design": {"metal": "Ca(111)", "substrate": "Ta2B(001):Ta"}, "interface": "Ca(111) on Ta-ended Ta₂B(001) (CuAl₂ structure)", "metal_structure": "fcc", "model": "A clean film on a clean face, at 0 K. It is strained to a common cell with at least six of its atoms to a layer, and never to a smaller one or a multiple of that, even where the two lattices match, so it usually meets the face at many different sites. The work of adhesion is the work to part them, or twice the metal's surface energy if that is less. The contact angle follows from it by the Young–Dupré equation.", "method": "r²SCAN+rVV10 with PAW at 450 eV, in the DFT code. The learned potential PET-MAD searched for the face's reconstruction and the film's placing, and DFT relaxed the lowest that it found, with the ceramic's lower half held and the film's outer layers rigid. There is no dipole correction. Each material's crystal and surface energy, and an insulator's band edges, were calculated once beforehand, and aren't among this design's timed runs.", "check_against_measurements": {"summary": "The work of adhesion was compared with published wetting, mostly read at second hand (Samsonov 1973, Passerone 2006 and 2007, and others). Nearly all is of liquid drops, whose works were divided by 0.78, the median ratio of the liquids' measured tensions to the calculated surface energies. On 18 pairs, changes were 1.21 J/m² off, against 1.36 for predicting none. All 18 were calculated to wet fully, though 13 were measured at over 90°, perhaps on oxidised faces. Each value is then twice the metal's surface energy, whatever the substrate. With one disputed pair, Cu on TiB₂, the method is no better than predicting no change. The height is unchecked. Those pairs are all on TiB₂, ZrB₂ and HfB₂, so the other borides are unchecked, as are films of Sb, Bi and compounds.", "properties": {"work of adhesion": {"bar": "missed, with an error in a change of 1.21 J/m² where at most 0.45 was allowed, and 55% of signs right where 80% were needed", "least_change_taken_as_resolved": "1.3 J/m²"}}}, "known_limit": "The work to part is the strained film's, while the metal's surface energy is the unstrained one. The contact angle, the cap on the work of adhesion and any interface energy therefore mix the two, and may be biased where the strain changes the film's area by over 5%, as it does in this cell. The size of that bias wasn't calculated.", "warnings": ["This face's ending names its highest atoms, or an ionic crystal's highest cation, which needn't make up its whole outer plane.", "To fit the cell, the film is strained by over 7% in one direction, far more than a thick film would hold. The work to part is that strained film's, while the metal's surface energy, which sets the contact angle and caps the work of adhesion, is the unstrained one."], "work_of_adhesion_J_per_m2": 1.12, "work_to_part_J_per_m2": 2.33, "work_to_part_before_sides_relax_J_per_m2": 2.36, "work_to_part_by_PET_MAD_J_per_m2": 1.88, "given_back_as_sides_relax_J_per_m2": {"film": 0.01, "ceramic": 0.02}, "contact_angle_degrees": 0, "metal_surface_energy_J_per_m2": 0.56, "ceramic_surface_energy_mean_of_both_faces_J_per_m2": 3.34, "first_layer_above_highest_ceramic_atom_angstrom": 2.92, "first_layer_to_nearest_ceramic_atom": {"Ca–Ta": {"least_angstrom": 3.1, "mean_angstrom": 3.26, "film_atoms": 8, "film_atoms_near_the_least": 8, "near_means_within_angstrom": 0.35}, "Ca–B": {"least_angstrom": 3.91, "mean_angstrom": 4.49, "film_atoms": 8, "film_atoms_near_the_least": 2, "near_means_within_angstrom": 0.35}}, "in_the_top_angstrom_of_a_cell_of_the_bare_face": "4 Ta", "area_angstrom2": 100.1, "film_principal_strains": [0.0409, -0.0985], "angle_as_laid_between_film_shortest_in_plane_bond_and_face_shortest_repeat_degrees": 11.3, "k_mesh": [3, 2, 1], "crystals": ["Ta₂B is indexed in I4/mcm, with a = 5.775 Å, c = 4.853 Å, as DFT relaxed it. It started from the Crystallography Open Database's entry 1511330, which PET-MAD relaxed first."], "structure_relaxed_by_PET_MAD": {"cell_angstrom": [[5.775, 5.775, 0.0], [-11.55, 5.775, 0.0], [0.0, 0.0, 31.54]], "elements": ["Ta", "Ta", "Ta", "Ta", "Ta", "Ta", "Ta", "Ta", "Ta", "Ta", "Ta", "Ta", "B", "B", "B", "B", "B", "B", "Ta", "Ta", "Ta", "Ta", "Ta", "Ta", "Ta", "Ta", "Ta", "Ta", "Ta", "Ta", "B", "B", "B", "B", "B", "B", "Ta", "Ta", "Ta", "Ta", "Ta", "Ta", "Ta", "Ta", "Ta", "Ta", "Ta", "Ta", "B", "B", "B", "B", "B", "B", "Ta", "Ta", "Ta", "Ta", "Ta", "Ta", "Ta", "Ta", "Ta", "Ta", "Ta", "Ta", "B", "B", "B", "B", "B", "B", "Ca", "Ca", "Ca", "Ca", "Ca", "Ca", "Ca", "Ca", "Ca", "Ca", "Ca", "Ca", "Ca", "Ca", "Ca", "Ca", "Ca", "Ca", "Ca", "Ca", "Ca", "Ca", "Ca", "Ca", "Ca", "Ca", "Ca", "Ca", "Ca", "Ca", "Ca", "Ca"], "positions_angstrom": [[-0.957, 3.852, 13.483], [-6.735, 3.844, 13.347], [-6.764, 9.656, 13.491], [0.979, 7.69, 13.466], [-4.838, 7.723, 13.422], [1.018, 1.863, 13.43], [-3.919, 4.875, 13.44], [-9.584, 4.772, 13.386], [1.923, 4.766, 13.491], [3.903, 6.75, 13.486], [-1.978, 6.809, 13.443], [-7.661, 6.698, 13.398], [-2.884, 2.903, 12.35], [-2.893, 8.658, 12.195], [-8.654, 8.656, 12.274], [-5.773, 5.782, 12.201], [-5.769, 11.542, 12.268], [-0.009, 5.774, 12.353], [1.912, 6.752, 11.048], [-3.86, 6.745, 11.013], [-9.642, 6.755, 11.013], [-0.984, 1.916, 11.043], [-0.967, 7.673, 11.02], [-6.754, 7.696, 11.014], [-1.906, 4.796, 11.043], [-7.69, 4.804, 10.993], [3.86, 4.802, 11.04], [-4.786, 3.855, 11.021], [-4.81, 9.639, 11.012], [0.973, 3.872, 11.046], [-5.771, 5.774, 9.842], [-0.007, 0.005, 9.832], [0.006, 5.769, 9.816], [-2.883, 2.883, 9.817], [-2.887, 8.658, 9.846], [2.881, 2.894, 9.83], [-0.963, 3.85, 8.572], [-6.738, 3.85, 8.572], [-6.738, 9.626, 8.572], [0.963, 7.7, 8.572], [-4.812, 7.7, 8.572], [0.963, 1.925, 8.572], [-3.85, 4.812, 8.572], [-3.85, 10.588, 8.572], [1.925, 4.812, 8.572], [-1.925, 0.963, 8.572], [-1.925, 6.738, 8.572], [-7.7, 6.738, 8.572], [-2.888, 2.888, 7.351], [-2.888, 8.663, 7.351], [2.888, 2.888, 7.351], [-5.776, 5.775, 7.35], [5.775, 5.775, 7.35], [-0.0, 5.775, 7.35], [1.92, 6.743, 6.147], [-3.856, 6.743, 6.147], [-9.631, 6.743, 6.147], [-0.968, 1.92, 6.148], [-0.968, 7.695, 6.148], [-6.743, 7.695, 6.148], [-1.92, 4.808, 6.148], [-7.696, 4.808, 6.148], [3.855, 4.808, 6.148], [-4.808, 3.854, 6.148], [-4.808, 9.63, 6.148], [0.967, 3.854, 6.148], [-5.776, 5.774, 5.5], [-5.776, 11.55, 5.5], [-0.0, 5.774, 5.5], [-2.888, 2.888, 5.5], [-2.888, 8.663, 5.5], [2.887, 2.888, 5.5], [-8.879, 14.71, 16.117], [-5.984, 17.594, 16.119], [-9.596, 18.342, 16.389], [-13.264, 19.161, 16.362], [-5.355, 14.092, 16.445], [-12.511, 15.463, 16.402], [-10.405, 22.021, 16.364], [-2.432, 16.947, 16.446], [-6.778, 12.653, 19.687], [-3.894, 15.54, 19.687], [-7.506, 16.263, 19.523], [-11.127, 16.993, 19.661], [-14.725, 17.711, 19.623], [-4.619, 19.154, 19.522], [-8.232, 19.886, 19.665], [-11.838, 20.605, 19.63], [-4.809, 10.699, 22.836], [-1.921, 13.586, 22.836], [-5.53, 14.308, 22.836], [-9.14, 15.03, 22.836], [-12.75, 15.752, 22.836], [-2.643, 17.196, 22.836], [-6.252, 17.918, 22.836], [-9.862, 18.64, 22.836], [-7.696, 13.586, 26.04], [-4.809, 16.474, 26.04], [-8.418, 17.196, 26.04], [-12.028, 17.918, 26.04], [-4.087, 12.864, 26.04], [-11.306, 14.308, 26.04], [-9.14, 20.805, 26.04], [-1.199, 15.752, 26.04]]}, "structure_relaxed_by_DFT": {"cell_angstrom": [[5.775, 5.775, 0.0], [-11.55, 5.775, 0.0], [0.0, 0.0, 31.54]], "elements": ["Ta", "Ta", "Ta", "Ta", "Ta", "Ta", "Ta", "Ta", "Ta", "Ta", "Ta", "Ta", "B", "B", "B", "B", "B", "B", "Ta", "Ta", "Ta", "Ta", "Ta", "Ta", "Ta", "Ta", "Ta", "Ta", "Ta", "Ta", "B", "B", "B", "B", "B", "B", "Ta", "Ta", "Ta", "Ta", "Ta", "Ta", "Ta", "Ta", "Ta", "Ta", "Ta", "Ta", "B", "B", "B", "B", "B", "B", "Ta", "Ta", "Ta", "Ta", "Ta", "Ta", "Ta", "Ta", "Ta", "Ta", "Ta", "Ta", "B", "B", "B", "B", "B", "B", "Ca", "Ca", "Ca", "Ca", "Ca", "Ca", "Ca", "Ca", "Ca", "Ca", "Ca", "Ca", "Ca", "Ca", "Ca", "Ca", "Ca", "Ca", "Ca", "Ca", "Ca", "Ca", "Ca", "Ca", "Ca", "Ca", "Ca", "Ca", "Ca", "Ca", "Ca", "Ca"], "positions_angstrom": [[-0.955, 3.846, 13.408], [-6.731, 3.836, 13.329], [-6.746, 9.635, 13.431], [0.974, 7.704, 13.409], [-4.837, 7.724, 13.381], [0.979, 1.907, 13.361], [-3.886, 4.858, 13.388], [-9.603, 4.789, 13.339], [1.945, 4.789, 13.41], [3.868, 6.727, 13.403], [-1.969, 6.776, 13.385], [-7.684, 6.718, 13.348], [-2.888, 2.895, 12.274], [-2.892, 8.659, 12.196], [-8.654, 8.662, 12.239], [-5.775, 5.779, 12.207], [-5.774, 11.543, 12.24], [-0.0, 5.779, 12.289], [1.926, 6.737, 10.993], [-3.85, 6.736, 10.974], [-9.63, 6.742, 10.976], [-0.968, 1.925, 10.991], [-0.957, 7.691, 10.979], [-6.738, 7.704, 10.97], [-1.92, 4.811, 10.996], [-7.701, 4.814, 10.963], [3.851, 4.813, 10.988], [-4.804, 3.848, 10.98], [-4.818, 9.626, 10.967], [0.963, 3.858, 10.992], [-5.773, 5.774, 9.813], [-0.004, 0.003, 9.808], [0.002, 5.773, 9.8], [-2.885, 2.886, 9.807], [-2.886, 8.66, 9.818], [2.885, 2.892, 9.808], [-0.963, 3.85, 8.572], [-6.738, 3.85, 8.572], [-6.738, 9.626, 8.572], [0.963, 7.7, 8.572], [-4.812, 7.7, 8.572], [0.963, 1.925, 8.572], [-3.85, 4.812, 8.572], [-3.85, 10.588, 8.572], [1.925, 4.812, 8.572], [-1.925, 0.963, 8.572], [-1.925, 6.738, 8.572], [-7.7, 6.738, 8.572], [-2.888, 2.888, 7.351], [-2.888, 8.663, 7.351], [2.888, 2.888, 7.351], [-5.776, 5.775, 7.35], [5.775, 5.775, 7.35], [-0.0, 5.775, 7.35], [1.92, 6.743, 6.147], [-3.856, 6.743, 6.147], [-9.631, 6.743, 6.147], [-0.968, 1.92, 6.148], [-0.968, 7.695, 6.148], [-6.743, 7.695, 6.148], [-1.92, 4.808, 6.148], [-7.696, 4.808, 6.148], [3.855, 4.808, 6.148], [-4.808, 3.854, 6.148], [-4.808, 9.63, 6.148], [0.967, 3.854, 6.148], [-5.776, 5.774, 5.5], [-5.776, 11.55, 5.5], [-0.0, 5.774, 5.5], [-2.888, 2.888, 5.5], [-2.888, 8.663, 5.5], [2.887, 2.888, 5.5], [-8.827, 14.658, 16.193], [-5.923, 17.563, 16.187], [-9.519, 18.27, 16.38], [-13.154, 19.07, 16.389], [-5.257, 14.009, 16.44], [-12.425, 15.402, 16.425], [-10.311, 21.915, 16.393], [-2.359, 16.88, 16.427], [-6.774, 12.645, 19.657], [-3.888, 15.532, 19.658], [-7.496, 16.253, 19.53], [-11.116, 16.988, 19.64], [-14.718, 17.702, 19.628], [-4.618, 19.147, 19.539], [-8.232, 19.874, 19.642], [-11.834, 20.593, 19.63], [-4.835, 10.707, 22.837], [-1.948, 13.595, 22.837], [-5.557, 14.317, 22.837], [-9.166, 15.039, 22.837], [-12.776, 15.761, 22.837], [-2.669, 17.204, 22.837], [-6.279, 17.926, 22.837], [-9.888, 18.648, 22.837], [-7.723, 13.595, 26.04], [-4.835, 16.482, 26.04], [-8.445, 17.204, 26.04], [-12.054, 17.926, 26.04], [-4.113, 12.873, 26.04], [-11.332, 14.317, 26.04], [-9.166, 20.814, 26.04], [-1.226, 15.761, 26.04]]}, "work_of_adhesion_is_capped": "The calculated work to part is larger than the metal's own work of cohesion, so the work of adhesion is the latter. The work to part is the interface's, and a margin of under about 0.1 J/m² doesn't settle which would break first.", "run_times": ["search of a film's placings with PET-MAD (104 atoms): 60 s on 16 vCPUs (AMD EPYC).", "r²SCAN+rVV10 relaxation of a slab, 5 runs (32 to 104 atoms): 53 to 244 s each on 16 vCPUs (AMD EPYC)."]}